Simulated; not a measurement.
{"formula": "Fe3NiPd12", "space_group": "P4/mmm", "property": "relaxed structure and formation energy", "method": {"name": "r²SCAN", "program": "dft", "known_error": "On magnetic metals in our tests, it missed measured formation enthalpies by 0.08 eV per atom and volumes by 2% on average. Its competing phases and elements may have used any of our builds. Put on one zero, their energies agreed within 0.13 meV per atom in nine of ten, but about one magnetic run in fifty ended in another state."}, "notes": ["A learned potential took the relaxation's first steps, and DFT finished it. No distortion of lower symmetry was looked for, except any that an order of spins or orbitals brings, so the crystal may be unstable against one.", "The hull is built from a list of measured and predicted phases of these elements, in the same method. Most of those were relaxed by a learned potential and then loosely by DFT, which in a few left the potential's cell as it was.", "In our tests the cohesive energies of 22 transition metals missed by 0.4 eV per atom on average, and a compound carries its elements' errors in proportion.", "The states at the Fermi level are averaged over about 0.1 eV.", "A label such as Fe1 counts that element's sites, in the structure's order.", "The formation energy is relative to ferromagnetic bcc Fe, ferromagnetic fcc Ni and fcc Pd (ferromagnetic in r²SCAN, unlike the real metal; the moments lower that metal by about 10 meV per Pd atom).", "Our list of phases has no other structure of this formula, so none was compared.", "r²SCAN puts the magnetic metals Cr, Fe and Co too low in energy beside many of their compounds, so one that has been made can seem unstable, most of all where that element is among its competing phases. In our tests, the formation energies of CoSb, Co₂P, Zr₂Co, HfCo₂, FeGe, FeSi and Cr₃Si lay about 0.1 to 0.2 eV per atom above measured ones, but those of Pt's alloys with Cr or Fe (CrPt₃, FePt, FePt₃ and Fe₃Pt) lay about as far below.", "r²SCAN can give a metal moments that are too large, or that the real one lacks, and can choose the wrong order."], "structure": {"cell": {"a": 3.859, "c": 15.387}, "sites": [["Fe", "1a", 0, 0, 0], ["Fe", "2g", 0, 0, 0.2531], ["Ni", "1b", 0, 0, 0.5], ["Pd", "1c", 0.5, 0.5, 0], ["Pd", "1d", 0.5, 0.5, 0.5], ["Pd", "2h", 0.5, 0.5, 0.2501], ["Pd", "4i", 0, 0.5, 0.1252], ["Pd", "4i", 0, 0.5, 0.3746]], "relaxed_in": "r²SCAN", "before_relaxation": {"source": "a calculated one from the Alexandria database", "space_group": "P4/mmm", "cell": {"a": 3.896, "c": 15.498}, "sites": [["Fe", "1a", 0, 0, 0], ["Fe", "2g", 0, 0, 0.2534], ["Ni", "1b", 0, 0, 0.5], ["Pd", "1c", 0.5, 0.5, 0], ["Pd", "1d", 0.5, 0.5, 0.5], ["Pd", "2h", 0.5, 0.5, 0.2503], ["Pd", "4i", 0, 0.5, 0.1253], ["Pd", "4i", 0, 0.5, 0.3749]]}}, "values": {"formation_energy_eV_per_atom": -0.112, "energy_above_hull_meV_per_atom": 32, "cohesive_energy_eV_per_atom": 4.35, "band_gap_eV": 0.0, "states_at_fermi_level_per_eV_per_atom": 0.68, "unenhanced_sommerfeld_coefficient_mJ_per_K2_per_mol_of_atoms": 1.61, "density_g_per_cm3": 10.89, "volume_Å3_per_atom": 14.32, "magnetic_order": "ferromagnetic", "kind_of_order_is_decided_in_this_method": true, "net_moment_μB_per_formula_unit": 15.4, "dimensions_of_bonding": 3, "is_polar": false, "nearest_neighbours_Å": {"Fe–Pd": 2.69, "Pd–Pd": 2.72, "Ni–Pd": 2.73}, "neighbours": {"Fe1 and Fe2": "12 Pd at 2.69 to 2.76 Å [cuboctahedron]", "Ni": "12 Pd at 2.73 Å [cuboctahedron]", "Pd1, Pd3 and Pd4": "8 Pd at 2.72 to 2.73 Å and 4 Fe at 2.73 to 2.76 Å [cuboctahedron]", "Pd2": "4 Ni at 2.73 Å and 8 Pd at 2.73 Å [cuboctahedron]", "Pd5": "2 Fe at 2.69 Å, 8 Pd (2 at 2.72 and 6 at 2.73 Å) and 2 Ni at 2.73 Å [cuboctahedron]"}, "shortest_distances_of_other_pairs_Å": {"Fe–Ni": 3.8, "Fe–Fe": 3.86, "Ni–Ni": 3.86}, "lowest_mixture_of_other_formulas": [{"formula": "Fe2Pd7", "space_group": "Fmmm", "share_of_atoms": 0.375, "formation_energy_eV_per_atom": -0.157, "structure_is_by_analogy": true}, {"formula": "FeNiPd4", "space_group": "Cmmm", "share_of_atoms": 0.375, "formation_energy_eV_per_atom": -0.137, "structure_is_by_analogy": true}, {"formula": "FePd5", "space_group": "Cmmm", "share_of_atoms": 0.25, "formation_energy_eV_per_atom": -0.135, "structure_is_from": "Alexandria"}], "energy_above_that_mixture_meV_per_atom": 32}, "run_times": {"relaxation_and_ground_state": ["The learned potential PET-OMat, first guess at the structure, which DFT may not use (16 atoms): 9 s on 4 vCPUs (AMD EPYC).", "r²SCAN single point, 4 runs (16 atoms): from 17 s (36 k-points, spin-polarised) to 68 s (200 k-points, spin-polarised, light settings) on 4 vCPUs, summing to 2.5 min.", "r²SCAN single point, 15 runs (spin-polarised): from 23 s (32 atoms, 100 k-points, light settings) to 7.0 min (64 atoms, 64 k-points, light settings) on 16 vCPUs, summing to 23 min.", "r²SCAN relaxation, 3 runs (spin-polarised, 4 steps): from 42 s (16 atoms, 196 k-points) to 5.6 min (32 atoms, 338 k-points) on 16 vCPUs (Intel Xeon), summing to 7.3 min.", "r²SCAN single point, 3 runs (spin-polarised, light settings): from 40 s (16 atoms, 243 k-points) to 3.1 min (32 atoms, 100 k-points) on 16 vCPUs, summing to 6.4 min.", "r²SCAN single point with band energies (16 atoms, 864 k-points, bands at 111 k-points, spin-polarised): 3.6 min on 16 vCPUs (Intel Xeon).", "Together these used 11 vCPU-hours."]}}